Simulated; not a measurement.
{"formula": "MgPt2Al", "space_group": "Fm-3m", "property": "Bader charges", "method": {"name": "r²SCAN, with Bader's analysis of the density", "program": "our DFT code", "known_error": "In our tests on over 100 crystals, our DFT code's and VASP's mean charges of an element differed by 0.01 e in the median, and by about 0.3 e at most, in perchlorates, where our DFT code's match a calculation with all the electrons."}, "notes": ["A Bader charge is not an oxidation state: in a salt it's usually smaller, and in an alloy it also counts how the atoms share the space.", "Our own script averages the atoms' charges, and gives any maximum of the density on a bond between two like atoms of a non-metal or metalloid to those atoms.", "Electrons between the atoms, as in an electride, count as an atom's unless the density has a maximum there.", "The values leave out spin–orbit coupling."], "structure": {"cell": {"a": 6.189}, "sites": [["Mg", "4a", 0, 0, 0], ["Pt", "8c", 0.25, 0.25, 0.25], ["Al", "4b", 0.5, 0.5, 0.5]], "relaxed_in": "r²SCAN", "starting_structure": "a calculated one from the Alexandria database"}, "values": {"mean_charges_e": {"Mg": 1.64, "Pt": -1.86, "Al": 2.08}, "mean_basin_volumes_Å3": {"Mg": 4.8, "Pt": 24.5, "Al": 5.6}}, "ground_state": {"method": "r²SCAN", "program": "our DFT code", "energy_above_hull_meV_per_atom": 54, "magnetic_order": "none"}, "notes_on_the_results": {"notes": ["The remaining notes are on the crystal's structure and ground state.", "The crystal lies 54 meV per atom above another structure of this formula, one from Alexandria in space group P4/mmm."]}, "run_times": {"this_property": ["Our DFT code, r²SCAN single point with Bader charges (4 atoms, 15×15×15 k-mesh): 10 s on 4 vCPUs (Intel Xeon)."]}}